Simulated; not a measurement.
{"material": "MoTeS on WSeTe", "family": "stacked monolayers of transition-metal dichalcogenides", "design": {"first": "WSeTe", "second": "MoTeS"}, "what": "The band offsets of one monolayer on another. The barrier for an electron is the second sheet's conduction edge less the first's, and for a hole the first's valence edge less the second's. Where a sheet's two faces are of different elements, the one named last faces the other sheet. A polar sheet's free structure may be given either way up. No sheet's stability was tested. Structures are Cartesian, in Å.", "method": "Each free sheet is relaxed in r²SCAN+rVV10 within its structure type, after a rough relaxation in PBEsol. Its band edges against the vacuum are HSE06's, with r²SCAN's shift by spin–orbit coupling. A slightly strained common cell, relaxed in r²SCAN+rVV10, adds the dipole that joining makes. It stands for a twisted or incommensurate stack, on which the spacing and binding depend. The sheets' mixing of states and screening of each other are left out, as are excitons, and an alloy is one ordered cell. All is in VASP, without spin polarisation.", "check_against_measurements": {"summary": "Five measured barriers for electrons, all between dichalcogenides of Mo, W or Pt, were missed by 0.07 eV on average, and the difference between two that share a sheet by 0.13 eV, against 0.29 for predicting no change. Three are differences of excitons' energies that neglect their binding, so are probably too small (Baranowski 2017, Catanzaro 2023, Zhao 2024), one is converted from a valence offset (Li 2021, with Goryca 2019's gaps), and the only one from tunnelling spectra was missed by 0.26 eV (Zhang 2025). No polar sheet, no sheet of Zr, Hf or Pd, and no gap or binding energy was checked.", "properties": {"barrier for electrons": {"bar": "missed, with only five measured junctions and four independent changes, where it asks for six of each (their error in a change was 0.13 eV, against 0.29 for predicting none)", "least_change_taken_as_resolved": "0.3 eV"}}, "failed": {"barrier for holes": "an error in a change of 1.12 eV, against a bar of 0.35 and 1.07 for predicting no change, mostly through three doubtful measurements among nine"}}, "caution": "Some of these results are doubtful; see the notes after them.", "first": {"name": "WSeTe", "formula": "WTeSe", "structure_type": "trigonal prisms, like MoS₂", "edges_against_the_facing_vacuum_eV": {"r2SCAN": {"valence": -4.731, "conduction": -3.255}, "HSE06": {"valence": -4.903, "conduction": -3.104}, "HSE06_with_spin_orbit_shift": {"valence": -4.648, "conduction": -3.154}}, "edges_in_this_cell's_zone": ["K", "K"], "gap_eV": 1.493, "least_direct_gap_eV": 1.493, "vacuum_rise_from_far_to_facing_side_eV": -0.772, "before_relaxing": {"symbols": ["Se", "W", "Te"], "cell": [[3.3667, 0.0, 0.0], [-1.68335, 2.915648, 0.0], [0.0, 0.0, 17.626594]], "positions": [[-0.0, 1.943765, 7.0], [0.0, 0.0, 8.681272], [-0.0, 1.943765, 10.626594]]}, "relaxed": {"symbols": ["Se", "W", "Te"], "cell": [[3.420132, 0.0, 0.0], [-1.710066, 2.961921, 0.0], [0.0, 0.0, 17.471381]], "positions": [[-0.0, 1.974614, 7.0], [-0.0, 0.0, 8.614194], [-0.0, 1.974614, 10.471381]]}}, "second": {"name": "MoTeS", "formula": "MoTeS", "structure_type": "trigonal prisms, like MoS₂", "edges_against_the_facing_vacuum_eV": {"r2SCAN": {"valence": -6.036, "conduction": -4.918}, "HSE06": {"valence": -6.316, "conduction": -4.807}, "HSE06_with_spin_orbit_shift": {"valence": -6.302, "conduction": -4.812}}, "edges_in_this_cell's_zone": ["0.06 Å⁻¹ from Γ", "K"], "gap_eV": 1.49, "least_direct_gap_eV": 1.747, "vacuum_rise_from_far_to_facing_side_eV": 1.564, "before_relaxing": {"symbols": ["S", "Mo", "Te"], "cell": [[3.1571, 0.0, 0.0], [-1.57855, 2.734129, 0.0], [0.0, 0.0, 17.622371]], "positions": [[-0.0, 1.822753, 7.0], [0.0, 0.0, 8.576602], [-0.0, 1.822753, 10.622371]]}, "relaxed": {"symbols": ["S", "Mo", "Te"], "cell": [[3.353592, 0.0, 0.0], [-1.676796, 2.904296, 0.0], [0.0, 0.0, 17.358721]], "positions": [[-0.0, 1.936197, 7.0], [-0.0, 0.0, 8.468787], [-0.0, 1.936197, 10.358721]]}}, "alignment": "type II or III, which this method doesn't settle. In the free sheets the conduction edge of MoTeS is 0.16 eV below the valence edge of WSeTe, and with the dipole it is 0.20 eV above", "barriers_from_first_into_second_eV": {"electron": -1.294, "hole": 1.29}, "stack": {"principal_strains": [[-0.0097, -0.0097], [0.01, 0.01]], "spacing_A": 3.6, "rigid_binding_meV_per_A2": 18.46, "rise_of_second_sheet_by_the_dipole_eV": 0.364, "before_relaxing": {"symbols": ["Se", "W", "Te", "Se", "W", "Te", "Se", "W", "Te", "Se", "W", "Te", "Se", "W", "Te", "Se", "W", "Te", "Se", "W", "Te", "S", "Mo", "Te", "S", "Mo", "Te", "S", "Mo", "Te", "S", "Mo", "Te", "S", "Mo", "Te", "S", "Mo", "Te", "S", "Mo", "Te"], "cell": [[8.961227, 0.0, 0.0], [-4.480614, 7.76065, 0.0], [0.0, 0.0, 24.322102]], "positions": [[3.840526, 0.73911, 7.0], [5.760789, 1.108664, 8.614194], [3.840526, 0.73911, 10.471381], [3.200438, 4.065103, 7.0], [5.120701, 4.434657, 8.614194], [3.200438, 4.065103, 10.471381], [0.640088, 1.847774, 7.0], [2.56035, 2.217329, 8.614194], [0.640088, 1.847774, 10.471381], [2.56035, 7.391096, 7.0], [0.0, 0.0, 8.614194], [2.56035, 7.391096, 10.471381], [-0.0, 5.173767, 7.0], [1.920263, 5.543322, 8.614194], [-0.0, 5.173767, 10.471381], [6.400876, 2.956438, 7.0], [-0.640088, 3.325993, 8.614194], [6.400876, 2.956438, 10.471381], [-3.200438, 6.282431, 7.0], [-1.280175, 6.651986, 8.614194], [-3.200438, 6.282431, 10.471381], [2.230263, 4.974212, 13.963381], [1.590175, 6.821986, 15.432168], [2.230263, 4.974212, 17.322102], [4.790613, 2.756884, 13.963381], [4.150526, 4.604657, 15.432168], [4.790613, 2.756884, 17.322102], [7.350964, 0.539555, 13.963381], [6.710876, 2.387329, 15.432168], [7.350964, 0.539555, 17.322102], [-0.970175, 3.865548, 13.963381], [-1.610263, 5.713322, 15.432168], [-0.970175, 3.865548, 17.322102], [1.590175, 1.648219, 13.963381], [0.950088, 3.495993, 15.432168], [1.590175, 1.648219, 17.322102], [-0.330088, 7.191541, 13.963381], [3.510438, 1.278664, 15.432168], [-0.330088, 7.191541, 17.322102], [5.430701, 6.082877, 13.963381], [0.31, 0.17, 15.432168], [5.430701, 6.082877, 17.322102]]}, "relaxed": {"symbols": ["Se", "W", "Te", "Se", "W", "Te", "Se", "W", "Te", "Se", "W", "Te", "Se", "W", "Te", "Se", "W", "Te", "Se", "W", "Te", "S", "Mo", "Te", "S", "Mo", "Te", "S", "Mo", "Te", "S", "Mo", "Te", "S", "Mo", "Te", "S", "Mo", "Te", "S", "Mo", "Te"], "cell": [[8.961227, 0.0, 0.0], [-4.480614, 7.76065, 0.0], [0.0, 0.0, 24.437046]], "positions": [[3.840667, 0.739031, 7.001314], [5.760776, 1.108881, 8.628207], [3.839436, 0.741779, 10.502059], [3.200379, 4.065016, 7.001339], [5.121027, 4.433924, 8.626977], [3.201678, 4.063522, 10.501843], [0.639937, 1.847935, 7.001065], [2.559773, 2.217349, 8.627314], [0.635657, 1.848833, 10.499138], [2.560017, 7.390966, 7.001037], [-0.000858, 0.000252, 8.626251], [2.559399, 7.386389, 10.499014], [-0.0, 5.173858, 7.0], [1.920148, 5.54229, 8.62688], [0.001313, 5.174376, 10.503341], [6.401003, 2.956477, 7.001378], [-0.640329, 3.326722, 8.627079], [6.402322, 2.956551, 10.503046], [-3.200176, 6.282345, 7.00074], [-1.278778, 6.652677, 8.62659], [-3.19795, 6.284324, 10.493893], [2.229164, 4.97649, 14.097815], [1.590572, 6.822235, 15.55891], [2.230272, 4.974118, 17.436281], [4.789575, 2.755826, 14.096911], [4.149463, 4.604167, 15.559431], [4.790587, 2.756929, 17.43664], [7.350547, 0.544593, 14.102119], [6.710595, 2.388339, 15.560011], [7.351213, 0.539295, 17.436771], [-0.970685, 3.863632, 14.096364], [-1.61012, 5.712869, 15.558658], [-0.97018, 3.865792, 17.436341], [1.594978, 1.648273, 14.10153], [0.950164, 3.496029, 15.558058], [1.589861, 1.647871, 17.436488], [-0.329746, 7.189572, 14.098603], [3.511063, 1.277999, 15.560062], [-0.330198, 7.191362, 17.436213], [5.428702, 6.080658, 14.108334], [0.310309, 0.170407, 15.558821], [5.430689, 6.083057, 17.437046]]}}, "notes_on_the_results": {"warnings": ["Whatever its alignment is said to be, the junction has next to no gap, by HSE06's or r²SCAN's edges or at the k-points of the strained stack. Electrons can then cross between the sheets, which the stack's coarse k-mesh counts badly, so the dipole, the barriers and the type of alignment are unreliable."]}, "run_times": ["r²SCAN+rVV10 relaxation of a free sheet in VASP, on 9×9 k-points (3 atoms): 325 s on 16 vCPUs (Intel Xeon).", "r²SCAN and HSE06 bands of a free sheet in VASP, on 18×18 k-points, 2 runs (3 atoms): 241 to 262 s each on 16 vCPUs (Intel Xeon).", "r²SCAN bands of a free sheet with spin–orbit coupling in VASP, on 36×36 k-points, 2 runs (3 atoms): 333 to 470 s each on 16 vCPUs (AMD EPYC, Intel Xeon).", "r²SCAN+rVV10 relaxation of a free sheet in VASP, on 10×10 k-points (3 atoms): 472 s on 16 vCPUs (Intel Xeon).", "r²SCAN+rVV10 search for the stack's spacing in VASP, on 3×3 k-points (42 atoms): 822 s on 16 vCPUs (AMD EPYC).", "r²SCAN+rVV10 relaxation of the stack in VASP, on 3×3 k-points (42 atoms): 930 s on 16 vCPUs (AMD EPYC).", "r²SCAN+rVV10 energy and dipole of the stack in VASP, on 3×3 k-points (42 atoms): 2,555 s on 16 vCPUs (AMD EPYC).", "r²SCAN+rVV10 energy and dipole of the stack's lower sheet in VASP, on 3×3 k-points (21 atoms): 545 s on 16 vCPUs (AMD EPYC).", "r²SCAN+rVV10 energy and dipole of the stack's upper sheet in VASP, on 3×3 k-points (21 atoms): 642 s on 16 vCPUs (AMD EPYC)."]}